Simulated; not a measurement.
{"formula": "C15H18O4S", "space_group": "P-1", "property": "Bader charges", "method": {"name": "r²SCAN+rVV10, with Bader's analysis of the density", "program": "our DFT code", "known_error": "In our tests on over 100 crystals, our DFT code's and VASP's mean charges of an element differed by 0.01 e in the median, and by about 0.3 e at most, in perchlorates, where our DFT code's match a calculation with all the electrons."}, "notes": ["Sites are numbered by element in the order of the structure's list, and are given only where an element's atoms differ by 0.05 e or more.", "A Bader charge is not an oxidation state: in a salt it's usually smaller, and in an alloy it also counts how the atoms share the space.", "Our own script averages the atoms' charges, and gives any maximum of the density on a bond between two like atoms of a non-metal or metalloid to those atoms.", "The remaining notes are on the crystal's structure and ground state.", "In a crystal of molecules, the gap in r²SCAN+rVV10 was typically 35 to 45% narrower than by G₀W₀ in our tests."], "structure": {"cell": {"a": 8.294, "b": 8.342, "c": 11.381, "alpha": 108.4, "beta": 91.21, "gamma": 116.24}, "sites": [["C", "2i", 0.0321, 0.4831, 0.1442], ["C", "2i", 0.0366, 0.4876, 0.28], ["C", "2i", 0.0763, 0.9922, 0.75], ["C", "2i", 0.1685, 0.0238, 0.8653], ["C", "2i", 0.1773, 0.4357, 0.0864], ["C", "2i", 0.1549, 0.9795, 0.6427], ["C", "2i", 0.2339, 0.5177, 0.4663], ["C", "2i", 0.2297, 0.5484, 0.344], ["C", "2i", 0.2725, 0.3767, 0.4611], ["C", "2i", 0.3053, 0.2887, 0.3337], ["C", "2i", 0.3094, 0.4227, 0.2634], ["C", "2i", 0.3303, 0.9992, 0.6518], ["C", "2i", 0.3445, 0.0447, 0.8728], ["C", "2i", 0.4121, 0.5284, 0.8141], ["C", "2i", 0.4251, 0.0323, 0.7665], ["H", "2i", -0.0098, 0.5867, 0.3356], ["H", "2i", 0.0559, 0.6547, 0.72], ["H", "2i", 0.1036, 0.6237, 0.9127], ["H", "2i", 0.0583, 0.6225, 0.1423], ["H", "2i", 0.0824, 0.9562, 0.5538], ["H", "2i", 0.1058, 0.0325, 0.9476], ["H", "2i", 0.133, 0.3535, -0.0144], ["H", "2i", 0.2057, 0.6021, 0.5491], ["H", "2i", 0.2847, 0.3296, 0.5378], ["H", "2i", 0.3061, 0.5665, 0.1021], ["H", "2i", 0.2705, 0.4158, 0.7917], ["H", "2i", 0.319, 0.6979, 0.3551], ["H", "2i", 0.3929, 0.9914, 0.569], ["H", "2i", 0.4347, 0.2828, 0.3393], ["H", "2i", 0.4176, 0.0707, 0.9626], ["H", "2i", 0.4157, 0.654, 0.7995], ["H", "2i", 0.4366, 0.9485, 0.2259], ["H", "2i", 0.469, 0.5705, 0.913], ["O", "2i", 0.1698, 0.9552, 0.3545], ["O", "2i", 0.1804, 0.9592, 0.1375], ["O", "2i", 0.2127, 0.317, 0.1399], ["O", "2i", 0.4938, 0.5513, 0.2676], ["S", "2i", 0.147, 0.0343, 0.2623]], "relaxed_in": "r²SCAN+rVV10", "starting_structure": "a measured one from the Crystallography Open Database"}, "values": {"mean_charges_e": {"C": 0.1, "H": 0.05, "O": -1.25, "S": 2.59}, "charges_of_unlike_sites_e": {"C1": 0.01, "C2": 0.02, "C3": -0.24, "C4": 0.0, "C5": 0.46, "C6": -0.02, "C7": -0.06, "C8": 0.04, "C9": -0.07, "C10": -0.13, "C11": 1.08, "C12": -0.01, "C13": -0.03, "C14": 0.48, "C15": -0.05, "H1": 0.02, "H2": 0.01, "H3": 0.01, "H4": 0.03, "H5": 0.1, "H6": 0.13, "H7": 0.05, "H8": 0.07, "H9": 0.1, "H10": 0.02, "H11": 0.04, "H12": 0.04, "H13": 0.06, "H14": 0.08, "H15": 0.06, "H16": 0.01, "H17": 0.09, "H18": 0.03, "O1": -1.38, "O2": -1.37, "O3": -1.13, "O4": -1.12}, "mean_basin_volumes_Å3": {"C": 9.5, "H": 6.5, "O": 15.1, "S": 6.8}}, "ground_state": {"method": "r²SCAN+rVV10", "program": "our DFT code", "energy_above_hull_meV_per_atom": 213, "magnetic_order": "none"}, "notes_on_the_results": {"notes": ["The remaining notes are on the crystal's structure and ground state.", "Its volume ends 7% smaller than in the measured structure from which it began. The calculation leaves out thermal and zero-point expansion."]}, "run_times": {"this_property": ["Our DFT code, r²SCAN+rVV10 single point with Bader charges (76 atoms, 80 k-points): 32 s on 16 vCPUs (AMD EPYC)."]}}